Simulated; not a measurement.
{"formula": "BeCdSi2As4", "space_group": "I-4", "property": "electronic permittivity and Born charges", "method": {"name": "HSE06 perturbation theory, with the ions held, on the structure from r²SCAN", "program": "dft", "known_error": "In our tests of HSE06 on 19 crystals without moments, the electronic permittivity was typically 2% from the measured one, and at worst 35% too low."}, "notes": ["Those differ slightly, which adds to the error of any difference between the runs, and can by itself fail a check.", "The indices and the reflectance, at normal incidence, hold well below the gap and above the vibrations, and the polarisability is by Clausius and Mossotti's relation. A single permittivity is a mean over directions, and the single index and the reflectance follow from the mean electronic permittivity. The principal indices are listed lowest first, and the birefringence is their spread.", "Tensors have x along a and y in the plane of a and b, and a Born tensor is that of the atom at its site's listed position, with a row for each direction of the field. An element's sites are numbered in the structure's order.", "The structure's stability wasn't tested in HSE06.", "The remaining notes are on the crystal's structure and ground state.", "The gap in r²SCAN is typically 20 to 30% too narrow, by our tests."], "caution": "Some of these results are doubtful; see the notes after them.", "structure": {"cell": {"a": 5.594, "c": 10.926}, "sites": [["Be", "2a", 0, 0, 0], ["Cd", "2c", 0, 0.5, 0.25], ["Si", "2b", 0, 0, 0.5], ["Si", "2d", 0, 0.5, 0.75], ["As", "8g", 0.2263, 0.262, 0.8851]], "relaxed_in": "r²SCAN", "starting_structure": "a calculated one from the Open Quantum Materials Database"}, "values": {"electronic_permittivity": 10.1, "refractive_index": 3.18, "principal_refractive_indices": [3.168, 3.168, 3.211], "birefringence": 0.043, "reflectance_below_the_gap": 0.272, "electronic_polarisability_Å3_per_formula_unit": 30.7, "electronic_permittivity_tensor": [[10.0, 0, 0], [0, 10.0, 0], [0, 0, 10.3]], "born_charges_e": [{"site": "Be", "mean": 1.47, "tensor": [[1.69, -0.09, 0], [0.09, 1.69, 0], [0, 0, 1.03]]}, {"site": "Cd", "mean": 1.74, "tensor": [[1.76, 0.13, 0], [-0.13, 1.76, 0], [0, 0, 1.69]]}, {"site": "Si1", "mean": 1.99, "tensor": [[2.03, 0.08, 0], [-0.08, 2.03, 0], [0, 0, 1.89]]}, {"site": "Si2", "mean": 1.75, "tensor": [[1.55, -0.39, 0], [0.39, 1.55, 0], [0, 0, 2.14]]}, {"site": "As", "mean": -1.74, "tensor": [[-1.82, -0.1, 0.08], [-0.23, -1.7, 0.06], [0.12, -0.04, -1.69]]}]}, "ground_state": {"method": "r²SCAN", "program": "dft", "energy_above_hull_meV_per_atom": 44, "magnetic_order": "none"}, "notes_on_the_results": {"notes": ["Where the gap without exact exchange is narrow or closed, as it is here, HSE06's electronic permittivity can be far off."]}, "run_times": {"this_property": ["HSE06 single point (8 atoms, 32 k-points): 13 s on 16 vCPUs (AMD EPYC).", "HSE06 DFPT permittivity and Born charges with their ground state (8 atoms, 32 k-points): 5.9 min on 16 vCPUs (AMD EPYC).", "HSE06 DFPT permittivity and Born charges with their ground state (8 atoms, 5×5×5 k-mesh, 6×6×6 k-mesh for the field's response in a reduced basis, 10×10×10 k-mesh for the sum of the electric susceptibility, 3×3×3 k-mesh for the exact exchange in that response): 13 min on 32 vCPUs (AMD EPYC).", "r²SCAN DFPT permittivity and Born charges with their ground state (8 atoms, 32 k-points): 70 s on 4 vCPUs (AMD EPYC).", "r²SCAN DFPT permittivity and Born charges with their ground state (8 atoms, 5×5×5 k-mesh, further k-points of its own for the field's response): 16 s on 16 vCPUs (AMD EPYC).", "Together these used 8.8 vCPU-hours."]}}